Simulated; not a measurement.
{"formula": "B2TeO5", "space_group": "C2/c", "property": "Bader charges", "method": {"name": "r²SCAN+rVV10, with Bader's analysis of the density", "program": "our DFT code", "known_error": "In our tests on over 100 crystals, our DFT code's and VASP's mean charges of an element differed by 0.01 e in the median, and by about 0.3 e at most, in perchlorates, where our DFT code's match a calculation with all the electrons."}, "notes": ["Sites are numbered by element in the order of the structure's list, and are given only where an element's atoms differ by 0.05 e or more.", "A Bader charge is not an oxidation state: in a salt it's usually smaller, and in an alloy it also counts how the atoms share the space.", "Our own script averages the atoms' charges, and gives any maximum of the density on a bond between two like atoms of a non-metal or metalloid to those atoms.", "The values leave out spin–orbit coupling.", "The remaining notes are on the crystal's structure and ground state.", "The gap in r²SCAN+rVV10 is typically 20 to 30% too narrow, by our tests."], "caution": "The crystal's structure or ground state is in some doubt; see the notes after the results.", "structure": {"cell": {"a": 9.459, "b": 10.021, "c": 9.018, "beta": 102.92}, "sites": [["B", "8f", 0.1142, 0.2142, 0.1539], ["B", "8f", 0.1701, 0.4152, 1.0294], ["Te", "8f", 0.1855, 0.0879, 0.6383], ["O", "8f", 0.0771, 0.0857, 0.115], ["O", "8f", 0.0911, 0.3027, 0.0299], ["O", "8f", 0.1502, 0.4887, 0.897], ["O", "8f", 0.1735, 0.2564, 0.2972], ["O", "8f", 0.2235, 0.0407, 0.8509]], "relaxed_in": "r²SCAN+rVV10", "starting_structure": "a calculated one from the Materials Project"}, "values": {"mean_charges_e": {"B": 2.43, "Te": 2.54, "O": -1.48}, "charges_of_unlike_sites_e": {"O1": -1.47, "O2": -1.64, "O3": -1.39, "O4": -1.48, "O5": -1.43}, "mean_basin_volumes_Å3": {"B": 1.6, "Te": 18.4, "O": 16.1}}, "ground_state": {"method": "r²SCAN+rVV10", "program": "our DFT code", "energy_above_hull_meV_per_atom": 90, "magnetic_order": "none"}, "notes_on_the_results": {"notes": ["The basins leave out 2% of the cell, where the density is under 0.001 electrons per bohr³.", "The remaining notes are on the crystal's structure and ground state.", "The crystal's relaxation moved far from the starting structure."]}, "run_times": {"this_property": ["Our DFT code, r²SCAN+rVV10 single point with Bader charges (32 atoms, 100 k-points): 33 s on 16 vCPUs (AMD EPYC)."]}}